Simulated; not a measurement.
{"formula": "Ba3Pt2Zn3", "space_group": "Cmcm", "property": "electric field gradients and quadrupole couplings", "method": {"name": "r²SCAN", "program": "dft", "known_error": "These runs use's own PAW data, which differ from the ground state's."}, "notes": ["The gradients are for atoms at rest. Vzz is the tensor's principal value of largest size. A coupling is the size of eQVzz/h, for the isotope's tabulated quadrupole moment Q (Stone, IAEA, INDC(NDS)-0833, 2021). A site's number counts its element's sites in the structure's order.", "Spin–orbit coupling is left out, which can move the gradients at and beside Pt. In our tests it moved some heavy elements' by next to nothing, and Bi's in Bi₂Se₃ by over half.", "We haven't compared a gradient at Pt with measurement, so the known error doesn't cover it."], "caution": "Some of these results are doubtful; see the notes after them.", "structure": {"cell": {"a": 4.391, "b": 12.096, "c": 17.033}, "sites": [["Ba", "4c", 0, 0.0592, 0.25], ["Ba", "8f", 0, 0.3528, 0.0884], ["Pt", "8f", 0, 0.3501, 0.6191], ["Zn", "4c", 0, 0.7598, 0.25], ["Zn", "8f", 0, 0.0767, 0.0572]], "relaxed_in": "r²SCAN", "starting_structure": "a calculated one from the Alexandria database"}, "values": {"sites": {"Ba1": {"Vzz_1e21_V_per_m2": 4.53, "asymmetry": 0.85, "isotope": "137Ba", "quadrupole_coupling_size_MHz": 25.9, "highest_NQR_line_MHz": 14.4}, "Ba2": {"Vzz_1e21_V_per_m2": -8.73, "asymmetry": 0.08, "isotope": "137Ba", "quadrupole_coupling_size_MHz": 49.8, "highest_NQR_line_MHz": 24.9}, "Pt": {"Vzz_1e21_V_per_m2": 19.7, "asymmetry": 0.46, "Vzz_axis": "at 84° to its shortest bond (to Zn)"}, "Zn1": {"Vzz_1e21_V_per_m2": -7.87, "asymmetry": 0.77, "isotope": "67Zn", "quadrupole_coupling_size_MHz": 23.2, "highest_NQR_line_MHz": 6.38}, "Zn2": {"Vzz_1e21_V_per_m2": 8.22, "asymmetry": 0.15, "isotope": "67Zn", "quadrupole_coupling_size_MHz": 24.2, "highest_NQR_line_MHz": 7.24}}}, "ground_state": {"method": "r²SCAN", "program": "dft", "energy_above_hull_meV_per_atom": 20, "magnetic_order": "none"}, "notes_on_the_results": {"notes": ["By Löwdin's projections in the DFT code, Pt's d orbitals hold 9.28 electrons, and dxy + dx²−y² − (dxz + dyz)/2 − dz² is −0.01, with z along the axis of Vzz. These counts move charge from anions to cations, so they compare only between sites with like neighbours, and to about 0.03 electron. A positive imbalance makes Vzz more positive, but uneven p orbitals, which aren't counted, often outweigh it.", "The gradient at Pt is what is left of large parts that cancel.", "At Ba1, Ba2, Zn1 and Zn2, a coarser mesh of k-points may change the gradient by up to a quarter, or by 0.04 × 10²¹ V/m² where it is small.", "Where the asymmetry is near 1, Vzz's sign and axis say little."]}, "run_times": {"this_property": ["r²SCAN single point with electric field gradients (16 atoms, 480 k-points): 3.8 min on 4 vCPUs (Intel Xeon).", "r²SCAN single point with electric field gradients on a coarser k-mesh as a check (16 atoms, 192 k-points): 83 s on 4 vCPUs (Intel Xeon).", "r²SCAN single point (16 atoms, 192 k-points): 33 s on 16 vCPUs (AMD EPYC).", "Together these used 29 vCPU-minutes."]}}